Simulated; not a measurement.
{"formula": "Ba13Mg2", "space_group": "P-1", "property": "relaxed structure and formation energy", "method": {"name": "r²SCAN", "program": "dft", "known_error": "On alloys and other crystals with few anions or none in our tests, it missed measured formation enthalpies by 0.05 eV per atom and volumes by 1.5% on average. Its competing phases and elements may have used any of our builds. Put on one zero, their energies agreed within 0.13 meV per atom in nine of ten, but about one magnetic run in fifty ended in another state."}, "notes": ["A learned potential took the relaxation's first steps, and DFT finished it. No distortion of lower symmetry was looked for, except any that an order of spins or orbitals brings, so the crystal may be unstable against one.", "The hull is built from a list of measured and predicted phases of these elements, in the same method. Most of those were relaxed by a learned potential and then loosely by DFT, which in a few left the potential's cell as it was.", "The states at the Fermi level are averaged over about 0.1 eV.", "A label such as Ba1 counts that element's sites, in the structure's order.", "The formation energy is relative to bcc Ba and hcp Mg."], "caution": "Some of these results are doubtful; see the notes after them.", "values": {"formation_energy_eV_per_atom": 0.002, "energy_above_hull_meV_per_atom": 21, "cohesive_energy_eV_per_atom": 1.99, "band_gap_eV": 0.0, "states_at_fermi_level_per_eV_per_atom": 0.83, "unenhanced_sommerfeld_coefficient_mJ_per_K2_per_mol_of_atoms": 1.96, "density_g_per_cm3": 3.34, "volume_Å3_per_atom": 60.81, "magnetic_order": "antiferromagnetic", "kind_of_order_is_decided_in_this_method": false, "net_moment_μB_per_formula_unit": 0.0, "dimensions_of_bonding": 3, "is_polar": false, "nearest_neighbours_Å": {"Ba–Mg": 3.68, "Ba–Ba": 4.16}, "neighbours": {"Ba1": "2 Mg at 3.68 Å (180° apart) and 8 Ba at 4.40 to 4.47 Å", "Ba2": "2 Mg at 3.74 and 3.80 Å and 8 Ba at 4.16 to 4.68 Å", "Ba3": "1 Mg at 3.90 Å and 10 Ba at 4.29 to 4.65 Å", "Ba4": "13 Ba at 4.36 to 5.30 Å and 1 Mg at 4.65 Å", "Ba5 and Ba6": "1 Mg at 3.82 to 4.03 Å and 11 Ba at 4.16 to 5.19 Å", "Ba7": "2 Mg at 3.74 and 4.07 Å and 11 Ba at 4.29 to 5.11 Å", "Mg": "8 Ba at 3.68 to 4.07 Å"}, "lowest_mixture_of_other_formulas": [{"formula": "Ba", "share_of_atoms": 0.8}, {"formula": "BaMg2", "space_group": "P6_3/mmc", "share_of_atoms": 0.2, "formation_energy_eV_per_atom": -0.097, "structure_is_from": "the Materials Project"}], "energy_above_that_mixture_meV_per_atom": 21}, "structure": {"cell": {"a": 8.416, "b": 10.644, "c": 11.71, "alpha": 62.62, "beta": 89.92, "gamma": 79.62}, "sites": [["Ba", "1a", 0, 0, 0], ["Ba", "2i", 0.0292, 0.5575, 0.6528], ["Ba", "2i", 0.1749, 1.0119, 0.64], ["Ba", "2i", 0.243, 0.6013, -0.0067], ["Ba", "2i", 0.2939, 0.117, 0.2346], ["Ba", "2i", 0.4189, 0.2127, 0.8422], ["Ba", "2i", 0.4953, 0.346, 0.416], ["Mg", "2i", 0.1897, 0.7292, 0.3233]], "relaxed_in": "r²SCAN", "before_relaxation": {"source": "a calculated one from the Alexandria database", "space_group": "P-1", "cell": {"a": 8.347, "b": 10.253, "c": 11.442, "alpha": 65.18, "beta": 89.71, "gamma": 79.78}, "sites": [["Ba", "1a", 0, 0, 0], ["Ba", "2i", 0.0355, 0.5758, 0.6388], ["Ba", "2i", 0.177, 0.9969, 0.6473], ["Ba", "2i", 0.2349, 0.5869, 0.0061], ["Ba", "2i", 0.2984, 0.1004, 0.248], ["Ba", "2i", 0.4114, 0.2253, 0.8539], ["Ba", "2i", 0.4831, 0.3422, 0.4309], ["Mg", "2i", 0.1885, 0.7273, 0.3145]]}}, "notes_on_the_results": {"notes": ["Without a learned potential's first steps, DFT ends in a similar structure, which isn't clearly lower.", "Another structure of this formula, one from Alexandria in space group P-1 too, with much the same sites, lies 11 meV per atom above the crystal.", "The magnetic order is undecided, since the lowest states are too close to rank with confidence. Only some starts reach its moments, and DFT often gives such a metal moments that the real one lacks, so this one's may not be real."]}, "run_times": {"relaxation_and_ground_state": ["The learned potential PET-MAD, first guess at the structure, which DFT may not use (15 atoms): 15 s on 4 vCPUs (AMD EPYC).", "r²SCAN single point, 41 runs: from 10 s (15 atoms, 36 k-points, light settings) to 10 min (60 atoms, 15 k-points, spin-polarised, light settings) on 16 vCPUs (AMD EPYC), summing to 74 min.", "r²SCAN relaxation, 20 runs: from 38 s (15 atoms, 120 k-points, 2 steps) to 17 min (15 atoms, 120 k-points, spin-polarised, 9 steps) on 16 vCPUs (AMD EPYC), summing to 2.3 h.", "r²SCAN single point, 2 runs (spin-polarised, light settings): 4.8 min (15 atoms, 36 k-points) and 5.8 min (30 atoms, 24 k-points) on 16 vCPUs (AMD EPYC).", "r²SCAN single point with band energies (30 atoms, 60 k-points, bands at 113 k-points, spin-polarised): 12 min on 16 vCPUs (AMD EPYC).", "Together these used 63 vCPU-hours."]}}